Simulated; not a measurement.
{"formula": "C14H16CuN6S2", "space_group": "Cmc2_1", "property": "surface energy and band edges", "of": {"face": "(0 1 0)", "termination": "S, with C at 1.41 Å, N at 2.43 Å, 2 H at 3.02 Å, H4S at 3.41 Å, 4 C at 3.83 Å, 2 C at 4.09 Å, CuH2N2 at 4.29 Å, 2 C at 4.42 Å, 2 N at 4.53 Å, 2 H at 4.64 Å, C5H2 at 4.88 Å and 2 H at 5.26 Å beneath it as cut"}, "method": {"name": "r²SCAN+rVV10 on a slab, with HSE06 for the band edges that are marked so", "program": "dft"}, "notes": ["The cut isn't flat, but goes round some atoms.", "The cut breaks only hydrogen bonds, 3.4 H···S (2.53 Å) per nm², for the two new faces together.", "The slab is bare and stoichiometric. A learned potential (PET-OMat) chose its cut and starting positions, from which r²SCAN+rVV10 relaxed it, with its middle held.", "The remaining notes are on the crystal's structure and ground state.", "Without a U, the gap in r²SCAN+rVV10 of a compound with moments on an open d shell can be several times too narrow.", "r²SCAN+rVV10 can choose the wrong magnetic order, or give one to a crystal that really has none."], "caution": "Some of these results are doubtful; see the notes after them.", "values": {"surface_energy_J_per_m2": null, "ionisation_energy_eV": null, "electron_affinity_eV": null}, "structure": {"cell": {"a": 17.821, "b": 14.154, "c": 6.515}, "sites": [["Cu", "4a", 0, 0.1286, 0.0018], ["C", "4a", 0, 0.0816, 0.4944], ["C", "4a", 0, 0.3297, 0.8147], ["C", "8b", 0.12, 0.3597, 0.2045], ["C", "8b", 0.1449, 0.1603, 0.8036], ["C", "8b", 0.157, 0.0864, 0.1169], ["C", "8b", 0.2211, 0.1578, 0.7696], ["C", "8b", 0.2337, 0.083, 0.0989], ["C", "8b", 0.2314, 0.3826, 0.419], ["N", "4a", 0, -0.006, 0.0701], ["N", "4a", 0, 0.258, 0.9049], ["N", "8b", 0.1121, 0.1244, 0.9722], ["N", "8b", 0.1571, 0.3905, 0.3899], ["H", "8b", 0.0605, 0.3737, 0.2212], ["H", "8b", 0.1078, 0.1917, 0.6909], ["H", "8b", 0.1275, 0.2842, 0.1771], ["H", "8b", 0.1238, 0.413, 0.5064], ["H", "8b", 0.1289, 0.0577, 0.2508], ["H", "8b", 0.1404, 0.3988, 0.0702], ["H", "8b", 0.2329, 0.4482, 0.7204], ["H", "8b", 0.2432, 0.1868, 0.6283], ["S", "4a", 0, 0.186, 0.3944], ["S", "4a", 0, 0.4294, 0.6918]], "relaxed_in": "r²SCAN+rVV10", "starting_structure": "a measured one from the Crystallography Open Database", "slab": {"atoms": 234, "thickness_A": 21.2, "surface_cell": {"a": 6.51, "b": 17.82, "gamma": 90.0}}}, "ground_state": {"method": "r²SCAN+rVV10", "program": "dft", "energy_above_hull_meV_per_atom": 197, "magnetic_order": "ferromagnetic", "kind_of_order_is_decided_in_this_method": false}, "notes_on_the_results": {"notes": ["The slab, or the cell that it's set against, may not have kept the crystal's state of spins and orbitals, since the slab has under a quarter of that cell's gap. So its figures are unreliable, and none is given as a value.", "The remaining notes are on the crystal's structure and ground state.", "The magnetic order is undecided, since the lowest states are too close to rank with confidence."], "on_the_method": {"known_error": "None applies, since it gives no value."}}, "run_times": {"this_property": ["The learned potential PET-OMat, first guess at the structure, which DFT may not use (78 atoms): 51 s on 4 vCPUs (AMD EPYC).", "The learned potential PET-OMat, screening and relaxations of candidate slabs, 7 runs: from 12 s (at most 96 atoms) to 14 min (at most 200 atoms, 1 face) on 16 vCPUs, summing to 41 min.", "r²SCAN+rVV10 single point, 16 runs (spin-polarised): from 24 s (78 atoms, 4 k-points, cell with vacuum) to 9.4 min (234 atoms, 10 k-points, cell with vacuum) on 16 vCPUs, summing to 27 min.", "r²SCAN+rVV10 relaxation in a fixed cell, 6 runs (spin-polarised, cell with vacuum): from 1.7 min (78 atoms, 6 k-points, 12 steps) to 14 min (234 atoms, 8 k-points, 18 steps) on 16 vCPUs, summing to 28 min.", "r²SCAN+rVV10 single point with band energies, 4 runs (spin-polarised): from 18 s (78 atoms, 12 k-points, bands at 1 k-point) to 8.4 min (234 atoms, 10 k-points, bands at 14 k-points, cell with vacuum) on 16 vCPUs, summing to 19 min.", "HSE06 single point with band energies (78 atoms, 12 k-points, bands at 1 k-point, spin-polarised): 68 s on 32 vCPUs (AMD EPYC).", "HSE06 single point, 3 runs (spin-polarised, cell with vacuum): from 2.5 min (78 atoms, 4 k-points) to 7.6 min (156 atoms, 3 k-points) on 16 vCPUs (AMD EPYC), summing to 13 min.", "Together these used 35 vCPU-hours.", "These runs were for 5 cuts of its faces together."]}}